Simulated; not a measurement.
{"formula": "Ag3TcI2Cl6", "space_group": "C2/m", "property": "band gap", "method": {"name": "HSE06, without phonons or spin–orbit coupling", "program": "dft", "known_error": "In our tests HSE06 and r²SCAN disagreed on which magnets are half-metals, as on Co₂MnSi and Co₂FeSi, and we have no test of one spin's gap against measurement."}, "notes": ["HSE06 exaggerates a metal's splitting of the spins, and can make a half-metal of one that really has no such gap, or no moments.", "The calculation keeps the crystal's symmetry, so it could miss a gap that needs orbitals or charges to order, or atoms to pair.", "Spin–orbit coupling, which is left out, can open a gap in a partly filled 4d or 5d shell.", "The remaining notes are on the crystal's structure and ground state.", "Without a U, r²SCAN+rVV10 can turn an insulating oxide or halide with moments into a metal.", "r²SCAN+rVV10 can give a metal moments that are too large, or that the real one lacks, and can choose the wrong order."], "caution": "The crystal's structure or ground state is in some doubt; see the notes after the results.", "values": {"band_gap_eV": 0.0, "gap_of_one_spin_eV": 1.79}, "structure": {"cell": {"a": 14.141, "b": 7.359, "c": 5.866, "beta": 90.99}, "sites": [["Ag", "2a", 0, 0, 0], ["Ag", "4f", 0.25, 0.25, 0.5], ["Tc", "2d", 0, 0.5, 0.5], ["I", "4i", 0.1852, 0, 0.1849], ["Cl", "4i", 0.3691, 0, 0.7391], ["Cl", "8j", 0.0743, 0.2713, 0.7216]], "relaxed_in": "r²SCAN+rVV10", "starting_structure": "a calculated one from the Alexandria database"}, "ground_state": {"method": "r²SCAN+rVV10", "program": "dft", "energy_above_hull_meV_per_atom": 24, "band_gap_eV": 0.0, "band_gap_with_spin_orbit_eV": 0.0, "magnetic_order": "ferromagnetic", "kind_of_order_is_decided_in_this_method": false}, "notes_on_the_results": {"notes": ["It is a half-metal in HSE06: the minority spin has a gap of 1.79 eV, with the Fermi level about 0.2 eV above the gap's lower edge.", "In r²SCAN+rVV10 it isn't a half-metal.", "The remaining notes are on the crystal's structure and ground state.", "The magnetic order is undecided, since the lowest states are too close to rank with confidence.", "The ground state's Fermi level lies about 0.5 eV below a gap of about 0.4 eV, with 1 hole between them for every 12 atoms."]}, "run_times": {"this_property": ["HSE06 single point with band energies, 2 runs (12 atoms, 48 k-points, bands at 9 k-points, spin-polarised): 65 to 92 s each on 16 vCPUs (Intel Xeon).", "PBEsol+U single point, 6 runs (12 atoms, 9 k-points, spin-polarised): 6 to 7 s each on 4 vCPUs, summing to 39 s.", "PBEsol+U search for the lowest filling of the orbitals (12 atoms, 9 k-points, spin-polarised, light settings): 5 s on 4 vCPUs (AMD EPYC).", "Together these used 45 vCPU-minutes."]}}